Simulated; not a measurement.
{"formula": "La3NS3", "space_group": "Pnma", "property": "lattice thermal conductivity", "of": {"temperature_K": 300}, "method": {"name": "the phonons' Boltzmann equation with three-phonon, four-phonon and isotope scattering, and wave-like tunnelling between branches, on forces from r²SCAN", "program": "The DFT code, phono3py 4.13 and FourPhonon 1.3, with our own scripts for the force constants", "known_error": "In our test of r²SCAN near 300 K on 44 crystals that are bonded in three dimensions, it lay typically 13% above single crystals' measured values and 50% above polycrystals', and one in ten was off by a factor of 2."}, "notes": ["The crystal is taken as perfectly ordered, and any mixing of its elements on one kind of site, as in a solid solution, would usually lower the conductivity, and greatly if their masses differ widely.", "The conductivity is a mean over directions, for the perfect lattice as it is at 0 K, whether or not that survives to this temperature.", "The force constants were fitted to the forces in 50 randomly displaced supercells, with Born charges found by perturbation theory with r²SCAN.", "The strongest bonds set the cubic forces' share, which says little of a loosely held atom.", "The carriers' medians are weighted by the heat that each mode carries, and that of the free path needn't be the product of the other two. These medians follow whichever modes still carry the heat, so more scattering can raise them.", "The carriers' speed along a direction is only its part that way, and the figures that name no direction are of the mean.", "Branches are counted from the lowest at each wavevector.", "The phonons' mesh has 195 wavevectors, and a listed mode's share of the heat is that of all its equivalent wavevectors together. The modes nearest Γ also stand for the longer waves that the mesh misses, so their shares, and those of the lowest frequencies, depend on the mesh.", "Tunnelling between branches is in the conductivity, and is left out of the shares of the heat and of the medians.", "The grains' walls are taken to scatter every phonon. The values by axis within one grain have the bulk crystal's tunnelling.", "An element's sites are numbered in the order in which the structure lists them.", "Wavevectors q are in the reciprocal axes of the conventional cell.", "The remaining notes are on the crystal's structure and ground state.", "The gap in r²SCAN is typically 20 to 30% too narrow, by our tests."], "structure": {"cell": {"a": 12.317, "b": 4.165, "c": 13.268}, "sites": [["La", "4c", 0.0364, 0.25, 0.1522], ["La", "4c", 0.0913, 0.25, 0.626], ["La", "4c", 0.226, 0.25, 0.8693], ["N", "4c", 0.0525, 0.25, 0.7978], ["S", "4c", 0.0751, 0.25, 0.3925], ["S", "4c", 0.2681, 0.25, 0.203], ["S", "4c", 0.3579, 0.25, 0.5003]], "relaxed_in": "r²SCAN", "starting_structure": "a calculated one from the Materials Project"}, "values": {"conductivity_W_per_m_K": 2.1, "conductivity_by_axis_W_per_m_K": {"a": 1.3, "b": 3.6, "c": 1.4}, "isotopically_pure_conductivity_W_per_m_K": 2.1, "conductivity_in_100_nm_grains_W_per_m_K": 1.6, "conductivity_by_axis_within_one_100_nm_grain_W_per_m_K": {"a": 0.97, "b": 2.9, "c": 1.0}, "frequency_below_which_heat_is_carried_in_100_nm_grains_cm-1": {"50%": 59, "90%": 151}, "percent_of_heat_by_the_lowest_three_branches_in_100_nm_grains": 38, "lattice_thermal_diffusivity_mm2_per_s": 1.3, "isochoric_heat_capacity_MJ_per_m3_K": 1.56, "heat_carriers": {"median_free_path_nm": 15, "median_speed_km_per_s": 1.9, "median_lifetime_ps": 8.2, "percent_of_heat_capacity_that_carries_half_the_heat": 1.7}, "heat_carriers_along_the_best_direction": {"median_speed_km_per_s": 1.6, "median_lifetime_ps": 6.3, "percent_of_heat_capacity_that_carries_half_the_heat": 2.2}, "heat_carriers_along_the_worst_direction": {"median_speed_km_per_s": 1.3, "median_lifetime_ps": 12, "percent_of_heat_capacity_that_carries_half_the_heat": 0.51}, "frequency_below_which_heat_is_carried_cm-1": {"50%": 49, "90%": 132}, "percent_of_heat_by_frequency_cm-1": {"0 to 25": 21, "25 to 50": 31, "50 to 75": 19, "75 to 100": 10, "100 to 125": 8, "125 to 150": 3, "150 to 175": 1, "175 to 200": 1, "200 to 225": 1, "225 to 250": 0, "over 250": 5}, "percent_of_heat_by_branch": {"1": 19, "2": 18, "3": 13, "4": 4, "5": 6, "6": 2, "7 to 84": 38}, "modes_that_carry_the_most_heat": [{"branch": 3, "at": "q = (0, 1/13, 0)", "equivalent_wavevectors": 2, "frequency_cm-1": 31, "speed_km_per_s": 4.8, "lifetime_ps": 39, "percent_of_heat": 4.8}, {"branch": 1, "at": "q = (0, 0, 1/3)", "equivalent_wavevectors": 2, "frequency_cm-1": 20, "speed_km_per_s": 2.2, "lifetime_ps": 62, "percent_of_heat": 2.5}, {"branch": 3, "at": "q = (1/5, 1/13, 0)", "equivalent_wavevectors": 4, "frequency_cm-1": 36, "speed_km_per_s": 4.1, "lifetime_ps": 16, "percent_of_heat": 2.5}, {"branch": 2, "at": "q = (1/5, 1/13, 0)", "equivalent_wavevectors": 4, "frequency_cm-1": 21, "speed_km_per_s": 2.5, "lifetime_ps": 40, "percent_of_heat": 2.3}, {"branch": 2, "at": "q = (0, 1/13, 0)", "equivalent_wavevectors": 2, "frequency_cm-1": 17, "speed_km_per_s": 2.8, "lifetime_ps": 53, "percent_of_heat": 2.2}, {"branch": 2, "at": "q = (1/5, 0, 0)", "equivalent_wavevectors": 2, "frequency_cm-1": 13, "speed_km_per_s": 2.3, "lifetime_ps": 88, "percent_of_heat": 2.1}, {"branch": 1, "at": "q = (1/5, 1/13, 1/3)", "equivalent_wavevectors": 8, "frequency_cm-1": 26, "speed_km_per_s": 2.1, "lifetime_ps": 23, "percent_of_heat": 2.0}, {"branch": 5, "at": "q = (0, 1/13, 1/3)", "equivalent_wavevectors": 4, "frequency_cm-1": 49, "speed_km_per_s": 3.8, "lifetime_ps": 12, "percent_of_heat": 2.0}], "heat_capacity_weighted_anharmonic_linewidth_percent_of_frequency": 1.9, "cubic_forces_at_classical_thermal_displacements_percent_of_harmonic": 15, "four_phonon_percent_of_heat_carrying_phonons_scattering": 5, "tunnelling_percent_of_conductivity": 8}, "ground_state": {"method": "r²SCAN", "program": "dft", "energy_above_hull_meV_per_atom": 0, "magnetic_order": "none"}, "notes_on_the_results": {"notes": ["The conductivity would be 6% higher without four-phonon scattering, and 2% lower in the relaxation-time approximation.", "Our own correction for the longest sound waves, which phono3py's mesh samples poorly, gives 11% of the conductivity.", "Tunnelling isn't calculated again for the mean values without four-phonon scattering, with one isotope of each element and in grains, but is held at 0.18 W/(m K).", "By the fitted force constants, the lowest optical mode at Γ is 43 cm⁻¹, moving the atoms mostly along a, with 83% of its kinetic energy on La (39% on La2 and 23% on La1) and 15% on S; and the lowest mode of the waves that double the cell, at q = (0, 0, 1/2), is 29 cm⁻¹, moving the atoms mostly along a, with 82% of its kinetic energy on La (30% on La2 and 26% on La1) and 16% on S. Under 40 cm⁻¹ the fit can be off by tens of cm⁻¹, and can hide a weak instability.", "A separate calculation of its harmonic spectrum, by frozen waves, found no imaginary mode at its own wavevectors."]}, "run_times": {"this_property": ["Drawing of randomly displaced supercells: 2 s on 4 vCPUs (Intel Xeon).", "r²SCAN single point, 54 runs: from 23 s (112 atoms, 2 k-points) to 2.0 min (140 atoms, 2×2×2 k-mesh) on 16 vCPUs (AMD EPYC), summing to 41 min.", "r²SCAN DFPT permittivity and Born charges with their ground state (28 atoms, 24 k-points, further k-points of its own for the field's response): 75 s on 16 vCPUs (AMD EPYC).", "phono3py and FourPhonon, phonon Boltzmann transport with three-phonon scattering and randomly sampled four-phonon processes, after a fit of force constants to given forces (28 atoms, 195 three-phonon q-points): 7.2 min on 16 vCPUs (AMD EPYC).", "Together these used 13 vCPU-hours."]}}